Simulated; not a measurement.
{"formula": "C24H24CuN6O8S2", "space_group": "P-1", "property": "refractive index and optical absorption", "method": {"name": "r²SCAN+rVV10 by independent particles, moved to HSE06's gap, without excitons, local fields, phonons or spin–orbit coupling", "program": "dft", "known_error": "We have no test on magnets, and in our tests on 54 other crystals with direct gaps over 1.2 eV, it missed the refractive index measured below the gap by 3% on average."}, "notes": ["The onsets share the error of HSE06's gap. In our tests on nine magnetic oxides of copper, HSE06's gap was always wider than the measured one, by 1.4 eV on average.", "Coordinates of k are in the reciprocal axes of the conventional cell.", "The remaining notes are on the crystal's structure and ground state.", "r²SCAN binds monovalent Cu in oxides too weakly against divalent Cu and the metal, by about 0.1 eV for each Cu atom in our test against measurement. So it makes Cu₂O unstable against CuO and Cu, though the real one is stable.", "Without a U, the gap in r²SCAN+rVV10 of a compound with moments on an open d shell can be several times too narrow.", "r²SCAN+rVV10 can choose the wrong magnetic order, or give one to a crystal that really has none."], "caution": "Some of these results are doubtful; see the notes after them.", "structure": {"cell": {"a": 5.799, "b": 6.892, "c": 15.115, "alpha": 100.84, "beta": 98.94, "gamma": 95.57}, "sites": [["N", "2i", 0.1565, 0.1606, 0.9196], ["N", "2i", 0.1622, 0.8079, 0.5548], ["N", "2i", 0.3588, 0.7727, 0.5342], ["H", "2i", -0.0142, 0.549, 0.4163], ["H", "2i", -0.0147, 0.4064, 0.2521], ["H", "2i", 0.083, 0.2902, 0.9224], ["H", "2i", 0.181, 0.0348, 0.3841], ["H", "2i", 0.1897, 0.8715, 0.2233], ["H", "2i", 0.2506, 0.7237, 0.0335], ["H", "2i", 0.3248, 0.194, 0.955], ["H", "2i", 0.2883, 0.7507, 0.9377], ["H", "2i", 0.2889, 0.3515, 0.7142], ["H", "2i", 0.2865, 0.2176, 0.5484], ["H", "2i", 0.5017, 0.9811, 0.8595], ["H", "2i", 0.5134, 0.8255, 0.6992], ["Cu", "1a", 0, 0, 0], ["C", "2i", 0.0307, 0.0266, 0.3303], ["C", "2i", 0.0363, 0.9369, 0.2409], ["C", "2i", 0.1422, 0.5709, 0.3868], ["C", "2i", 0.1427, 0.4917, 0.2958], ["C", "2i", 0.1577, 0.0688, 0.8272], ["C", "2i", 0.1697, 0.8918, 0.6473], ["C", "2i", 0.3471, 0.6806, 0.4421], ["C", "2i", 0.3476, 0.5237, 0.26], ["C", "2i", 0.3542, 0.9805, 0.8058], ["C", "2i", 0.3612, 0.8932, 0.7165], ["C", "2i", 0.446, 0.373, 0.685], ["C", "2i", 0.4454, 0.2975, 0.5931], ["O", "2i", 0.1894, 0.5575, 0.0944], ["O", "2i", 0.2244, 0.2267, 0.1225], ["O", "2i", 0.2674, 0.8274, 0.9968], ["O", "2i", 0.4208, 0.5458, 0.8746], ["S", "2i", 0.3375, 0.433, 0.1421]], "relaxed_in": "r²SCAN+rVV10", "starting_structure": "a measured one from the Crystallography Open Database"}, "values": {"refractive_index_at_long_wavelengths": 1.94, "electronic_permittivity": 3.78, "refractive_index_at_589_nm": 2.11, "refractive_index_at_589_nm_by_polarisation": {"at 9° from b": 1.66, "at 23° from a": 1.86, "at 23° from c": 2.66}, "birefringence_at_long_wavelengths": 0.698, "birefringence_at_589_nm": 1.004, "abbe_number": null, "onset_of_direct_absorption_at_1_per_μm_eV": 2.56, "onset_above_band_gap_eV": 0.18, "onset_of_direct_absorption_at_10_per_μm_eV": 2.59, "direct_absorption_at_589_nm_per_μm": 0, "efficiency_of_an_ideal_solar_cell_0.5_μm_thick_by_direct_absorption_percent": 10.2}, "ground_state": {"method": "r²SCAN+rVV10", "program": "dft", "energy_above_hull_meV_per_atom": 249, "magnetic_order": "ferromagnetic", "kind_of_order_is_decided_in_this_method": false}, "notes_on_the_results": {"notes": ["Every transition is moved up by 1.37 eV, which makes the least direct gap 2.56 eV, as in HSE06. The band gap in HSE06 is 2.38 eV, and without a phonon or the flip of a spin nothing is absorbed between the two.", "The transition across r²SCAN+rVV10's least direct gap, at the zone-boundary point k = (0, 0.5, 0), is weak: its Kane energy 2|p|²/m is 0.44 eV, as a mean over polarisations. The first transition at that point whose mean Kane energy is 1 eV or more lies 1.13 eV higher. But absorption is strong just above that gap, so the transition across the least direct gap doesn't describe the edge.", "Some polarisation reaches 1 per μm at 2.56 eV, and at 3.54 eV all of them do, a spread of 0.98 eV. The first polarisation lies at 19° from c and the last at 47° from b, 78° apart.", "Up to 10 eV, the mean ε₂, smoothed, has 5 peaks, of which the lowest in energy and the most prominent are 1.5 at 2.7 eV, 2.3 at 3.1 eV, 3.7 at 3.7 eV and 4.3 at 6.8 eV.", "The mean index rises by 0.5156 from 656 to 486 nm, for an Abbe number of 2.1, which doesn't count, since the crystal absorbs at or near those wavelengths.", "Sunlight (AM1.5G) offers 7.8 mA/cm² above the band gap of 2.38 eV, of which a film 500 nm thick on a mirror, with no reflection at its front, absorbs 5.4 by direct transitions. With only the radiative loss of a perfect absorber with that gap, a film's efficiency would be 10.2%. That is as uncertain as the absorption near the edge.", "The shift exceeds the gap that it corrects, so the strength of the absorption near the edge is uncertain. Where that absorption is strong, the index is uncertain too, even at long wavelengths. In a magnet one shift for all transitions is crude, and those within an ion's own shell, which colour many such crystals, are missing. Local fields would lower the index and the absorption most for light polarised perpendicular to its chains.", "The remaining notes are on the crystal's structure and ground state.", "The magnetic order is undecided, since the lowest states are too close to rank with confidence.", "The gap depends on the order: in r²SCAN+rVV10 and on the same k-points, another state, with opposed spins and no net moment, has a gap that is 0.09 eV wider."]}, "run_times": {"this_property": ["HSE06 single point with band energies (65 atoms, 18 k-points, bands at 10 k-points, spin-polarised): 1.7 min on 32 vCPUs (AMD EPYC).", "r²SCAN+rVV10 single point with independent-particle optics, 2 runs (65 atoms, 84 k-points, spin-polarised): 3.2 min (1 k-point for the optics, 77 empty bands) and 56 min (148 empty bands) on 16 vCPUs (AMD EPYC).", "Together these used 17 vCPU-hours."]}}